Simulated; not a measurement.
{"about": "The threshold displacement energy is the least kinetic energy that one atom of a crystal has to be given for a defect to be left behind. It decides which ions and electrons damage the crystal in plasma etching, ion implantation and electron microscopy, and it depends strongly on the direction of the kick.", "case": "Al, bonded to 4 As, in AlAs (zinc blende structure), kicked in one direction (random direction 5, along [0.27 −0.77 1], 48° from pointing at a bonded neighbour)", "series": ["Displacing Al, bonded to 4 As, in AlAs (zinc blende structure), as the kick's direction (indexed in cubic axes) changes", "Displacing an atom A, bonded to 4 X, in crystals AX of the zinc blende structure, with the kick's direction fixed (random direction 5, along [0.27 −0.77 1], 48° from pointing at a bonded neighbour), as the crystal changes"], "method": "Born–Oppenheimer molecular dynamics in r²SCAN, in VASP (plane waves to 300 eV, the PAW files Al, As, one mean-value k-point, no spin, and Gaussian smearing of 0.1 eV), in a cell of 144 atoms at the lattice constants of r²SCAN. One atom of the relaxed crystal is given the kick, and our own velocity Verlet integrator moves the atoms on VASP's forces. Friction on the half of the atoms that lie farthest from the kick stands in for the rest of the crystal. A trajectory ends once every atom is back on a site of its own element, though not necessarily its first one, or once the damage has stopped changing. What is left is then relaxed, and counts as damage if an atom is still out of place and the cell lies over 0.5 eV above the perfect one. The kick is raised in strides of 20%, or more while no atom gets far, and the first stride that leaves damage is halved. Where an atom first went over 1.8 bonds and came back, at under two thirds of the threshold, the kicks 9.5% on either side are tried too.", "limits": "The nuclei are classical and start at rest, with no thermal or zero-point motion, which would blur the threshold. The electrons stay in their lowest state without spin, so excited states and doping play no part. The cell as a whole is neutral, though a vacancy and an interstitial in it can take opposite charges. Damage counts as lasting if it's still there at the end, however small the barrier to its healing, so much of it may not survive at room temperature. A stronger kick doesn't always leave more damage, and a narrow window of damage can be missed between the kicks that were tried, or below them.", "tests_of_the_method": "The cell's size, the friction and the rules for ending a trajectory were tested without DFT, on 180 thresholds in eight classical models of Si, diamond, SiC, GaN, CdTe, quartz and MgO, against longer runs in cells of about 4,000 atoms with no friction, and with the damage relaxed in both. Of the thresholds for any damage, 60% were the same and 86% within 20%, but 8% differed by over a factor of 1.5, and those for a vacancy and an interstitial did about as well. In the same models a search in steps of 9.5% found a lower window of damage in a tenth of the cases, a median 30% lower. The PAW files' errors at short range are from two free atoms' energy in r²SCAN, in VASP at 400 eV, less that with all electrons, in PySCF. Of 24 relaxed vacancy–interstitial pairs that were drawn at random (in Al2O3, AlN, GaAs, Ge, MgO, Si3N4, SiC, SiGe, SiO2), and run for 0.5 ps at about 250 K, 24 lasted. ", "lab_check": "In tetrahedral semiconductors this method passed its check against measurements. It sets r²SCAN's least threshold for a vacancy and an interstitial, over 10 to 16 directions, against one study's least threshold for each atom, as measured by irradiation with electrons: Si in Si, 10.4 against 12.9 eV (−19%, Loferski and Rappaport, Phys. Rev. 111, 432 (1958)); Ge in Ge, 9.52 against 14.5 eV (−34%, Loferski and Rappaport, Phys. Rev. 111, 432 (1958)); C in diamond, 31.1 against 35 eV (−11%, Phys. Rev. B 14, 3690 (1976)); C in SiC (3C), 18 against 21 eV (−14%, Limoge, C. R. Physique 9, 370 (2008)); As in GaAs, 10.4 against 10 eV (+4%, Barry et al., IEEE Trans. Nucl. Sci. 37, 1726 (1990)); P in InP, 10.4 against 8 eV (+30%, Massarani and Bourgoin, Phys. Rev. B 34, 2470 (1986)); Ga in GaN, 23.7 against 19 eV (+25%, IEEE Trans. Nucl. Sci. (2002)). The median error is 19%, against a pass mark of 25%. Of the 13 pairs whose measured values differ by a factor of 1.5 or more, 11 are in the right order, against a mark of 80%, and the error in their log ratios is 32% of those ratios' size, against a mark of 50%. Our rule for an empty site was changed after InP's first results had been seen. That is 7 of the 14 atoms that were planned, and the rest were left out for their cost and their little use in chips. Indium in InP wasn't among them, as its two measurements disagree (3 to 4 eV, and 6.7), but our 10.4 eV is at least 55% over both, and with 6.7 the pairs' order would just miss its mark. Our damage may be among any element and has to last only a picosecond or less, whereas a measurement is put down to one element, and sees only defects that last far longer.", "crystal_in_r²SCAN": {"name": "AlAs (zinc blende structure)", "axes_in_which_directions_are_indexed_Å": {"a": [5.676, 0.0, 0.0], "b": [0.0, 5.676, 0.0], "c": [0.0, 0.0, 5.676]}, "volume_per_atom_Å³": 22.86, "masses_Da": {"Al": 26.98, "As": 74.92}, "shortest_distance_between_the_supercell's_images_Å": 16.5, "the_struck_atom's_bonds_Å": {"As": [2.46, 2.46, 2.46, 2.46]}, "the_struck_atom's_Bader_charge": 1.98, "mean_Bader_charges": {"Al": 1.98, "As": -1.98}}, "direction": {"name": "random direction 5, along [0.27 −0.77 1], 48° from pointing at a bonded neighbour", "unit_vector": [0.209, -0.595, 0.777], "atoms_near_its_line": [{"element": "As", "ahead_Å": 0.55, "aside_Å": 2.39}, {"element": "As", "ahead_Å": 1.65, "aside_Å": 1.82}, {"element": "Al", "ahead_Å": 3.89, "aside_Å": 0.98}, {"element": "As", "ahead_Å": 4.45, "aside_Å": 1.55}]}, "threshold_displacement_energy_in_r²SCAN": {"for_any_lasting_damage": {"eV": 10.4, "between_eV": [9.95, 10.9]}, "for_a_vacancy_and_an_interstitial": {"eV": 10.4, "between_eV": [9.95, 10.9]}, "about": "Each is the middle of the two kicks that it lies between. The second needs an empty site: one that is left over when as many sites as possible are each given an atom of their own, within 0.8 of their shortest bond, or 0.65 for an atom of another element that has a nearer site. The second is usually sought up to three times the first, or 153 eV. The first also counts switched bonds and swapped atoms, if they cost over 0.5 eV. Either counts damage among any of the crystal's elements, and not only the struck one."}, "kicks_tried_in_r²SCAN": [{"kick_eV": 6.91, "outcome": "no damage: the crystal healed", "farthest_move_of_the_struck_atom_Å": 2.75, "most_kinetic_energy_of_another_atom_eV": 1.3, "fs": 221, "steps": 65, "drift_in_energy_as_percent_of_the_kick": 0.3}, {"kick_eV": 8.29, "outcome": "no damage: the crystal healed", "farthest_move_of_the_struck_atom_Å": 3.15, "most_kinetic_energy_of_another_atom_eV": 1.0, "fs": 242, "steps": 73, "drift_in_energy_as_percent_of_the_kick": 0.3}, {"kick_eV": 9.95, "outcome": "no damage: the crystal healed", "farthest_move_of_the_struck_atom_Å": 3.92, "most_kinetic_energy_of_another_atom_eV": 1.5, "fs": 329, "steps": 101, "drift_in_energy_as_percent_of_the_kick": 0.4}, {"kick_eV": 10.9, "outcome": "damage (empty sites: 1 Al; atoms between sites or sharing one: 1 Al)", "farthest_move_of_the_struck_atom_Å": 5.08, "most_kinetic_energy_of_another_atom_eV": 0.7, "stored_energy_eV": 5.43, "fs": 580, "steps": 140, "drift_in_energy_as_percent_of_the_kick": -0.2}, {"kick_eV": 11.9, "outcome": "damage (empty sites: 1 Al; atoms between sites or sharing one: 1 Al)", "farthest_move_of_the_struck_atom_Å": 5.25, "most_kinetic_energy_of_another_atom_eV": 0.7, "stored_energy_eV": 5.43, "fs": 569, "steps": 142, "drift_in_energy_as_percent_of_the_kick": -0.2}], "course_of_the_weakest_damaging_kick_in_r²SCAN": {"kick_eV": 10.9, "columns": ["fs", "the struck atom's distance from its site, Å", "its kinetic energy, eV", "the cell's potential energy, eV"], "rows": [[3.84, 0.34, 10.41, 0.49], [5.14, 0.45, 10.06, 0.84], [7.82, 0.67, 9.17, 1.71], [10.64, 0.89, 8.19, 2.63], [16.74, 1.33, 6.97, 3.5], [24.86, 1.86, 6.22, 3.83], [35.69, 2.49, 4.27, 5.48], [55.44, 3.28, 1.78, 7.36], [83.64, 3.93, 0.67, 8.3], [122.59, 4.65, 0.65, 8.86], [181.03, 4.88, 0.3, 7.68], [273.56, 5.05, 0.13, 7.72], [405.04, 4.83, 0.25, 7.38]], "highest_potential_energy": {"eV": 9.36, "as_percent_of_the_kick": 86, "fs": 142.1, "the_struck_atom's_distance_from_its_site_Å": 4.99}, "most_kinetic_energy_of_another_atom": {"element": "As", "eV": 0.72, "fs": 200.5}, "closest_approaches_Å": {"Al–Al": 2.35, "Al–As": 1.99, "As–As": 3.13}, "error_of_the_PAW_files_for_two_free_atoms_that_close_as_percent_of_the_kick": {"Al–As": 0.0}}, "what_it_leaves_in_r²SCAN": {"kick_eV": 10.9, "the_struck_atom_ends": "between sites, 4.8 Å from its start", "empty_sites": [{"element": "Al", "from_the_struck_atom's_site_Å": 0.0}], "atoms_out_of_place": 1, "those_atoms": [{"atom": "the struck Al (number 0)", "moved_Å": 4.81, "nearest_site": "As", "from_that_site_Å": 2.42, "from_the_nearest_empty_site_or_its_periodic_image_Å": 4.81, "neighbours_Å": [["As", 2.43], ["As", 2.44], ["As", 2.44], ["As", 2.5], ["Al", 3.01], ["Al", 3.01], ["Al", 3.01]]}], "atoms_that_took_a_like_atom's_site": 0, "stored_energy_eV": 5.43, "stored_as_percent_of_the_kick": 50}, "energies_by_method": {"about": "Single points in VASP, without spin, on the r²SCAN structures from the kick of 10.9 eV, each less the perfect cell's energy in the same method. They show how far the methods agree on the energies behind the threshold, and aren't thresholds themselves.", "potential_energy_of_its_highest_frame": {"r²SCAN": {"eV": 9.36}, "PBEsol": {"eV": 7.98, "percent_over_r²SCAN": -14.8}, "RPBE": {"eV": 8.23, "percent_over_r²SCAN": -12.1}, "HSE06": {"eV": 9.37, "percent_over_r²SCAN": 0.1}, "with_other_settings": {"r²SCAN on four k-points": {"eV": 9.37, "percent_over_r²SCAN": 0.1}}, "the_methods_agree_on_its_sign": true}, "energy_stored_in_the_relaxed_damage": {"r²SCAN": {"eV": 5.43}, "PBEsol": {"eV": 4.61, "percent_over_r²SCAN": -15.1}, "RPBE": {"eV": 4.7, "percent_over_r²SCAN": -13.4}, "HSE06": {"eV": 5.48, "percent_over_r²SCAN": 0.8}, "with_other_settings": {"r²SCAN on four k-points": {"eV": 5.45, "percent_over_r²SCAN": 0.3}}, "the_methods_agree_on_its_sign": true}, "spin": "In r²SCAN, a start from parallel moments on the atoms around the damage finds no lower state with spin."}, "projectiles_from_r²SCAN's_threshold_for_any_damage": {"about": "The least energy with which each could hand a free atom of this element 10.4 eV, in one head-on collision. These aren't a real ion's thresholds: it loses energy on its way in and pushes on several atoms at once, but in a compound can hand on more by way of another element's atom.", "ions_eV": {"H": 74.9, "He": 23.1, "B": 12.7, "F": 10.7, "Ar": 10.8, "As": 13.4, "Xe": 18.4}, "electron_keV": 115.0}, "structures": {"about": "Lengths are in Å, positions are Cartesian, and atoms are counted from 0.", "primitive_cell": {"symbols": ["Al", "As"], "cell": [[0.0, 2.8381, 2.8381], [2.8381, 0.0, 2.8381], [2.8381, 2.8381, 0.0]], "positions": [[0.0, 0.0, 0.0], [1.4191, 1.4191, 1.4191]]}, "struck_atom_of_the_primitive_cell": 0, "supercell_in_primitive_vectors": [[-5, 2, 2], [-2, 5, -1], [2, 1, -5]], "struck_atom_of_the_supercell": {"number": 0, "starts_at": [14.191, -11.352, -2.838]}, "supercell_after_the_kick_of_10.9_eV": {"symbols": ["Al", "As", "Al", "As", "Al", "As", "Al", "As", "Al", "As", "Al", "As", "Al", "As", "Al", "As", "Al", "As", "Al", "As", "Al", "As", "Al", "As", "Al", "As", "Al", "As", "Al", "As", "Al", "As", "Al", "As", "Al", "As", "Al", "As", "Al", "As", "Al", "As", "Al", "As", "Al", "As", "Al", "As", "Al", "As", "Al", "As", "Al", "As", "Al", "As", "Al", "As", "Al", "As", "Al", "As", "Al", "As", "Al", "As", "Al", "As", "Al", "As", "Al", "As", "Al", "As", "Al", "As", "Al", "As", "Al", "As", "Al", "As", "Al", "As", "Al", "As", "Al", "As", "Al", "As", "Al", "As", "Al", "As", "Al", "As", "Al", "As", "Al", "As", "Al", "As", "Al", "As", "Al", "As", "Al", "As", "Al", "As", "Al", "As", "Al", "As", "Al", "As", "Al", "As", "Al", "As", "Al", "As", "Al", "As", "Al", "As", "Al", "As", "Al", "As", "Al", "As", "Al", "As", "Al", "As", "Al", "As", "Al", "As", "Al", "As", "Al", "As"], "cell": [[11.3525, -8.5144, -8.5144], [11.3525, -8.5144, 8.5144], [-11.3525, -8.5144, 8.5144]], "positions": [[16.97, -14.13, -0.06], [15.46, -10.05, -1.58], [13.93, -14.13, -0.07], [15.59, -12.75, 1.4], [14.17, -17.04, 2.85], [15.59, -15.62, 4.28], [17.0, -14.16, 2.95], [18.46, -12.74, 4.28], [14.2, -19.86, 5.67], [15.61, -18.45, 7.1], [8.6, -8.58, -5.61], [9.94, -7.07, -4.25], [8.55, -11.36, -2.84], [9.96, -9.93, -1.43], [11.42, -8.59, -2.92], [12.77, -7.12, -1.44], [8.51, -14.2, 0.0], [9.93, -12.76, 1.41], [11.4, -11.44, -0.08], [12.76, -9.93, 1.35], [8.48, -17.04, 2.84], [9.91, -15.61, 4.26], [11.31, -14.19, 2.83], [12.77, -12.79, 4.25], [14.09, -11.25, 2.89], [15.62, -9.92, 4.25], [8.56, -19.77, 5.58], [9.92, -18.44, 7.11], [11.35, -17.01, 5.67], [12.76, -15.61, 7.1], [14.18, -14.18, 5.7], [15.6, -12.77, 7.11], [8.63, -22.67, 8.48], [9.95, -21.26, 9.95], [5.69, -8.52, -2.82], [7.1, -7.1, -1.41], [2.84, -14.19, 0.0], [4.26, -12.77, 1.42], [5.68, -11.36, 0.0], [7.1, -9.94, 1.41], [8.54, -8.54, -0.02], [9.94, -7.1, 1.4], [2.76, -17.1, 2.91], [4.25, -15.64, 4.26], [5.66, -14.21, 2.86], [7.09, -12.77, 4.25], [8.51, -11.36, 2.83], [9.95, -9.94, 4.24], [11.36, -8.53, 2.81], [12.77, -7.1, 4.24], [5.6, -17.07, 5.76], [7.09, -15.6, 7.09], [8.5, -14.19, 5.68], [9.94, -12.77, 7.09], [11.36, -11.35, 5.68], [12.78, -9.93, 7.1], [5.61, -19.61, 8.45], [7.12, -18.42, 9.96], [8.51, -16.98, 8.52], [9.94, -15.59, 9.94], [0.02, -11.34, -0.01], [1.42, -9.92, 1.42], [2.84, -8.51, 0.0], [4.24, -7.08, 1.42], [5.68, -5.68, 0.01], [7.09, -4.25, 1.41], [0.02, -14.2, 2.83], [1.42, -12.77, 4.26], [2.83, -11.36, 2.83], [4.27, -9.93, 4.25], [5.68, -8.51, 2.8], [7.12, -7.12, 4.23], [2.84, -14.23, 5.67], [4.25, -12.78, 7.09], [5.66, -11.38, 5.67], [7.11, -9.95, 7.07], [8.53, -8.52, 5.65], [9.96, -7.11, 7.07], [2.92, -17.07, 8.43], [4.24, -15.61, 9.92], [5.68, -14.2, 8.52], [7.1, -12.78, 9.93], [8.52, -11.36, 8.52], [9.94, -9.94, 9.91], [5.67, -16.99, 11.35], [7.1, -15.6, 12.77], [0.02, -5.65, 0.02], [1.42, -4.24, 1.45], [2.84, -2.83, 0.04], [4.25, -1.42, 1.45], [-2.83, -11.33, 2.85], [-1.41, -9.92, 4.27], [0.01, -8.49, 2.85], [1.41, -7.04, 4.25], [2.92, -5.6, 2.89], [4.1, -4.1, 4.38], [-2.83, -14.19, 5.69], [-1.41, -12.77, 7.1], [0.0, -11.36, 5.67], [1.41, -9.93, 7.11], [2.74, -8.56, 5.58], [4.24, -7.07, 7.07], [5.61, -5.61, 5.41], [7.08, -4.24, 7.07], [0.02, -14.22, 8.49], [1.41, -12.78, 9.93], [2.83, -11.38, 8.51], [4.24, -9.95, 9.95], [5.64, -8.63, 8.48], [7.06, -7.06, 9.9], [2.84, -14.19, 11.34], [4.26, -12.77, 12.77], [5.69, -11.37, 11.35], [7.09, -9.93, 12.77], [2.83, -17.02, 14.2], [4.26, -15.61, 15.61], [0.02, 0.0, 0.01], [1.44, 1.42, 1.42], [-2.81, -5.66, 2.86], [-1.39, -4.25, 4.26], [0.07, -2.76, 2.91], [1.53, -1.53, 4.37], [-5.69, -11.34, 5.7], [-4.26, -9.93, 7.1], [-2.84, -8.5, 5.68], [-1.43, -7.09, 7.09], [0.05, -5.6, 5.76], [1.54, -4.1, 6.94], [-2.85, -11.36, 8.51], [-1.44, -9.94, 9.94], [-0.04, -8.51, 8.51], [1.39, -7.12, 9.96], [-2.84, -14.2, 11.31], [-1.43, -12.79, 12.76], [-0.01, -11.35, 11.34], [1.41, -9.94, 12.78], [0.02, -14.18, 14.18], [1.43, -12.77, 15.61], [-5.67, -5.67, 5.68], [-4.25, -4.25, 7.09], [-5.7, -8.53, 8.54], [-4.27, -7.1, 9.93], [-5.75, -11.44, 11.4], [-4.32, -9.93, 12.77]]}}, "run_times": ["r²SCAN relaxation of the crystal's own cell in VASP (2 atoms): 82 s on 16 vCPUs (AMD EPYC).", "r²SCAN relaxation in VASP (144 atoms): 233 s on 32 vCPUs (Intel Xeon).", "a leg of a r²SCAN trajectory in VASP, 7 runs (144 atoms): 1,345 to 3,682 s each on 32 vCPUs (AMD EPYC, Intel Xeon).", "r²SCAN relaxation after a trajectory, in VASP, 2 runs (144 atoms): 331 to 463 s each on 32 vCPUs (AMD EPYC).", "single points in VASP (r²SCAN, PBEsol, RPBE), 3 runs (144 atoms): 130 to 139 s each on 32 vCPUs (AMD EPYC, Intel Xeon).", "single point in VASP (r²SCAN), 4 runs (144 atoms): 121 to 361 s each on 32 vCPUs (AMD EPYC, Intel Xeon).", "single points in VASP (r²SCAN, HSE06), 3 runs (144 atoms): 1,118 to 1,451 s each on 32 vCPUs (AMD EPYC, Intel Xeon).", "r²SCAN single point in VASP, with Bader's charges by critic2 (144 atoms): 220 s on 32 vCPUs (AMD EPYC)."]}